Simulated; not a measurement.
{"formula": "NiPd4Au3", "space_group": "I4/mmm", "property": "Mössbauer parameters", "of": {"nucleus": "197Au"}, "method": {"name": "r²SCAN", "program": "dft", "known_error": "Those of linear gold(I) were 11 to 38% too small, and those of square-planar gold(III) up to 1.9 mm/s off, most of all where the measured one is near zero. These runs use the DFT code's usual PAW data, as the ground state did."}, "notes": ["The hyperfine field rests on the calculated magnetic order, leaves out its orbital and dipolar parts, which can be as large, and isn't given as a value. It has hardly been tested at this nucleus, and may be several times off.", "Spin–orbit coupling is left out, which can move the gradients at and beside Au. In our tests it moved some heavy elements' by next to nothing, and Bi's in Bi₂Se₃ by over half.", "The gradients are those of the magnetic state, whose order, uneven filling of the orbitals or slight distortion can give a site a gradient or an asymmetry that the structure's symmetry forbids.", "The remaining notes are on the crystal's structure and ground state.", "r²SCAN can give a metal moments that are too large, or that the real one lacks, and can choose the wrong order."], "caution": "Some of these results are doubtful; see the notes after them.", "structure": {"cell": {"a": 3.987, "c": 15.585}, "sites": [["Ni", "2a", 0, 0, 0], ["Pd", "8g", 0, 0.5, 0.1195], ["Au", "2b", 0, 0, 0.5], ["Au", "4e", 0, 0, 0.2505]], "relaxed_in": "r²SCAN", "starting_structure": "a calculated one from the Alexandria database"}, "values": {"sites": {"Au1": {"isomer_shift_mm_per_s": null, "quadrupole_splitting_mm_per_s": -0.77, "Vzz_1e21_V_per_m2": -7.29, "asymmetry": 0.03, "Vzz_axis": "at 39° to its shortest bond (to Pd)", "contact_hyperfine_field_T": null}, "Au2": {"isomer_shift_mm_per_s": null, "quadrupole_splitting_mm_per_s": 0.07, "Vzz_1e21_V_per_m2": 0.66, "asymmetry": 0.29, "Vzz_axis": "at 68° to its shortest bond (to Au)", "contact_hyperfine_field_T": null}}}, "ground_state": {"method": "r²SCAN", "program": "dft", "energy_above_hull_meV_per_atom": 38, "magnetic_order": "ferromagnetic", "kind_of_order_is_decided_in_this_method": false}, "notes_on_the_results": {"notes": ["The parameters are for atoms at rest. Velocities are for the γ ray of 77.3 keV. The splitting has the sign of eQVzz, for the ground level's tabulated quadrupole moment Q of +547 mb (Stone, IAEA, INDC(NDS)-0833, 2021). A site's number counts its element's sites in the structure's order.", "At Au1 the isomer shift comes out as +1.71 mm/s.", "At Au1 the calculation gives a contact hyperfine field of +3.2 T, counted as positive along the crystal's net spin moment.", "At Au2 the isomer shift comes out as +0.42 mm/s.", "At Au2, a coarser mesh of k-points changes the quadrupole splitting by 0.01 mm/s.", "At Au2 the calculation gives a contact hyperfine field of −9.3 T, counted as positive along the crystal's net spin moment.", "The isomer shift is against a source in Pt, from the density at the nucleus by a straight line that is fitted to the measured shifts of 12 sites. It misses those by nearly a fifth of their range, so the shift isn't given as a value.", "The remaining notes are on the crystal's structure and ground state.", "The magnetic order is undecided, since an order that lay near or below parallel spins in rougher runs has no final run on this structure.", "A distortion to a lower symmetry strains the crystal by up to 0.3% and shifts atoms by up to 0.02 Å, which is averaged out in the structure that is given."]}, "run_times": {"this_property": ["r²SCAN single point with electric field gradients (16 atoms, 768 k-points, spin-polarised): 6.7 min on 16 vCPUs (Intel Xeon).", "r²SCAN single point with electric field gradients on a coarser k-mesh as a check (16 atoms, 405 k-points, spin-polarised): 3.1 min on 16 vCPUs (Intel Xeon).", "Together these used 2.6 vCPU-hours."]}}